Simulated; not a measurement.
{"material": "amorphous SiO₂/largely crystalline HfO₂ with an oxide layer of 75% Zr and 25% Gd", "family": "dipole layers between amorphous silica and largely crystalline hafnia", "design": {"dopant": "Gd", "codopant": "Zr", "share": 75}, "added_cations_1e14_per_cm2": {"Gd": 1.81, "Zr": 5.44}, "method": "Learned potentials made this structure. NEP89 quenched the two films, and PET-MAD relaxed them, and then, with every mass set to 25 u, melted the middle of the stack at 5000 K, held it at 3200 K for 4.5 ps, cooled it to 1400 K in 9 ps and then to 100 K, and relaxed it. r²SCAN in VASP at 420 eV (PAW, Γ point, dipole correction) then relaxed it for up to 12 steps, towards 0.12 eV/Å. Atoms tagged 0 stayed where the potentials put them, and those tagged 2 moved as one body. A threshold shift is the vacuum step of a blank, which is the same stack with a layer of HfO₂, less this stack's. The learned potential is poor for open 4f shells, so it melted Y in place of Gd, and only the DFT relaxation tells the two apart. There Gd is trivalent, with its 4f electrons held in the core, so their levels are left out of the gap. Our DFT code has no PAW file of Eu, Gd or Yb with 4f in the core, so VASP calculated these cells. The undoped ones are our DFT code's.", "check_against_measurements": "This method missed its check: for six elements, differences between mean shifts were 0.32 V off, where 0.25 was allowed and predicting no change gives 0.44. That supports a large change's direction, and not its size. The other quantities are unchecked. Measured with Gd alone, in other stacks: about −0.35 V from a cap of unknown dose, though +0.11 V without the gate's silicon overlayer (Caraveo-Frescas et al., Applied Physics Letters, 2012). No measured shift was compared for Zr.", "limits": "There is no silicon channel, gate metal or fixed charge, and the layer was put at the interface by hand. The potentials have no explicit long-range electrostatics. PET-MAD's energies favour large dipoles more than r²SCAN's do, so it probably exaggerates differences between layers. The slab's free faces can set its gap. The melt's height is fixed by an assumed volume for each oxide, which the added thickness mostly repeats.", "note": "This is one small glass. Its step scatters from glass to glass by 0.6 to 1.2 V, depending on the layer, so only the mean of many is a prediction. A state's shares are of its weight inside VASP's PAW spheres, and another division would give other shares.", "zero_of_the_shifts": "The blank only adds HfO₂ to HfO₂, which should shift nothing, yet its vacuum step lies 0.26 ± 0.05 V from that of the stack with no layer, for an unknown cause. So the zero of these shifts is unsure by about that much, and those from the blank were mostly more negative than the measured ones. This layer's mean shift is negative from the blank and positive from the stack with no layer, so the calculation doesn't show which way it moves a threshold.", "threshold_shift_of_all_cells_V": {"mean": -0.094, "standard_error": 0.072, "cells": 128, "mean_from_the_stack_with_no_layer": 0.171}, "r2SCAN": {"vacuum_step_hafnia_less_silica_eV": -0.243, "slab_gap_eV": 3.508, "highest_filled_state_shares": {"O": 0.95, "Si": 0.0, "Hf": 0.05, "Zr": 0.0, "Gd": 0.0}, "lowest_empty_state_shares": {"O": 0.13, "Si": 0.0, "Hf": 0.66, "Zr": 0.21, "Gd": 0.0}, "threshold_shift_V": -1.437, "largest_force_left_eV_per_angstrom": 0.09, "dopants": {"Gd": {"effective_coordination_number": 5.21, "oxygen_bond_angstrom": 2.262, "share_of_its_oxygens_on_Si": 0.67, "share_of_its_oxygens_on_Hf": 0.25}, "Zr": {"effective_coordination_number": 5.18, "oxygen_bond_angstrom": 2.074, "share_of_its_oxygens_on_Si": 0.19, "share_of_its_oxygens_on_Hf": 0.7}}, "Si_O_Si_bridges": 43, "oxygens_on_one_Si": 10, "O_O_bonds": 0}, "structure_from_the_learned_potentials": {"cell_angstrom": [10.5, 10.5, 29.0], "elements": "O O Si O O Si O Si Si O O O Si O O O O O O O O O O Si O O O O O Si Si O Si Si O O O O Si O O O O Si Si O Si Si Si O O Si Si O Si O O O Si O O O Si O Si O O Si O O O Si O O Hf O O O Hf O Hf O O O O O O Hf O O Hf O O O O O Hf O Hf O Hf O Hf O Hf Hf O Hf Hf Hf O Hf O O Hf O O Hf O Hf O Hf O O O O O O O O Hf Hf O Hf O O O O Hf O Hf O O O Zr O O O Zr O O Gd O O O Zr Gd Zr O O O O Zr Zr O O O", "tags": "10111001000001111011110001100110010111100010001010000010110100100001101012122121121112211211112112221122221222212121212211221221111211122221121211111111111111111111111", "positions_angstrom": [[6.806, 7.329, 11.15], [4.267, 9.809, 8.618], [2.366, 1.349, 11.737], [0.457, 5.98, 18.225], [0.794, 1.269, 12.143], [1.011, 0.326, 6.571], [6.202, 9.382, 6.698], [7.704, 10.492, 11.776], [4.406, 6.244, 7.04], [1.91, 1.123, 5.47], [3.037, 5.492, 7.431], [6.726, 3.792, 5.01], [10.164, 8.204, 6.458], [1.141, 6.528, 9.719], [8.865, 0.42, 12.785], [3.115, 0.419, 12.911], [8.435, 3.532, 11.371], [7.624, 4.59, 7.428], [2.644, 8.733, 10.232], [6.552, 9.603, 12.539], [3.083, 2.78, 12.006], [2.6, 0.797, 10.234], [8.337, 10.475, 7.689], [10.288, 6.881, 9.0], [7.386, 8.302, 8.737], [2.014, 4.077, 9.237], [8.426, 9.447, 10.77], [5.408, 3.419, 7.292], [9.9, 5.67, 7.994], [3.12, 7.582, 11.312], [3.473, 1.181, 14.34], [10.489, 1.35, 7.277], [3.357, 1.663, 5.996], [1.952, 5.272, 10.353], [8.288, 2.269, 6.357], [1.257, 4.871, 11.745], [0.561, 9.976, 14.182], [2.913, 4.43, 14.153], [7.939, 8.036, 10.195], [9.252, 4.658, 5.506], [2.946, 2.609, 7.278], [0.332, 9.541, 5.845], [4.474, 8.056, 12.184], [2.288, 4.052, 7.606], [7.985, 3.82, 6.038], [8.599, 2.178, 8.992], [7.725, 2.642, 10.278], [4.647, 9.438, 7.077], [2.772, 10.023, 9.214], [0.233, 6.815, 5.824], [1.908, 10.267, 7.796], [6.268, 4.406, 8.282], [8.918, 1.454, 7.595], [4.84, 5.424, 5.674], [3.93, 3.674, 13.119], [10.433, 8.205, 8.073], [3.364, 6.105, 10.653], [6.519, 3.698, 9.718], [7.622, 9.087, 7.352], [9.147, 6.981, 10.148], [4.16, 0.255, 6.224], [5.475, 5.844, 8.248], [10.352, 0.676, 13.337], [4.175, 7.852, 6.83], [10.364, 5.351, 6.462], [8.543, 8.26, 6.299], [1.026, 4.237, 6.605], [6.086, 8.035, 12.498], [8.644, 1.94, 19.35], [4.233, 2.712, 5.08], [7.102, 1.269, 10.97], [5.255, 3.833, 5.696], [7.963, 4.696, 19.808], [6.742, 0.808, 23.929], [6.943, 2.91, 19.968], [6.745, 4.307, 23.939], [1.49, 0.806, 23.93], [2.942, 5.469, 16.77], [2.786, 9.548, 23.561], [6.669, 7.047, 13.639], [6.367, 6.094, 19.85], [9.512, 2.555, 22.17], [2.134, 1.754, 15.073], [7.383, 2.012, 15.748], [5.681, 1.078, 20.332], [9.183, 7.807, 23.982], [6.79, 6.054, 21.978], [5.662, 2.948, 16.161], [0.078, 4.142, 20.242], [6.787, 9.557, 21.972], [0.238, 2.367, 19.059], [0.5, 4.229, 15.164], [0.18, 7.72, 20.386], [8.122, 7.098, 19.152], [6.791, 2.564, 21.976], [1.733, 3.703, 18.17], [2.168, 3.63, 16.123], [1.538, 6.052, 21.978], [2.789, 2.551, 23.563], [6.742, 7.809, 23.931], [9.726, 5.936, 19.78], [0.502, 0.691, 20.171], [8.038, 9.554, 23.556], [4.258, 9.55, 22.17], [0.124, 0.805, 22.456], [8.039, 2.553, 23.56], [3.237, 9.995, 19.131], [8.039, 6.054, 23.563], [2.787, 6.049, 23.565], [0.124, 7.804, 22.457], [3.932, 7.801, 23.988], [3.345, 0.367, 17.219], [3.937, 4.3, 23.99], [6.429, 2.664, 18.015], [5.373, 7.802, 22.46], [8.595, 4.884, 16.517], [4.261, 6.052, 22.177], [7.865, 1.126, 17.61], [1.49, 7.801, 23.933], [0.127, 4.305, 22.46], [3.851, 2.424, 16.834], [1.32, 9.344, 19.729], [9.183, 0.802, 23.981], [9.51, 9.556, 22.164], [5.549, 7.898, 20.302], [3.931, 0.796, 23.983], [1.541, 2.561, 21.976], [6.913, 7.409, 16.643], [0.004, 9.066, 18.131], [4.135, 7.754, 15.422], [2.601, 5.579, 18.69], [5.378, 4.304, 22.464], [2.325, 7.562, 18.597], [0.263, 0.366, 16.168], [10.077, 1.658, 14.609], [4.263, 2.554, 22.176], [1.537, 9.552, 21.974], [9.186, 4.303, 23.984], [5.372, 0.802, 22.458], [8.854, 10.202, 16.495], [8.414, 8.461, 17.655], [1.494, 4.304, 23.938], [1.45, 1.151, 17.7], [9.511, 6.054, 22.174], [0.992, 7.558, 16.918], [9.591, 6.276, 13.656], [5.481, 4.307, 20.362], [1.472, 7.072, 15.048], [5.01, 6.533, 16.522], [2.037, 7.445, 12.519], [5.682, 4.832, 15.755], [7.18, 5.057, 12.205], [9.533, 7.48, 16.239], [9.734, 2.104, 17.154], [4.738, 6.02, 18.535], [5.426, 9.849, 19.496], [2.665, 8.76, 14.258], [0.978, 5.738, 13.57], [5.172, 4.43, 12.52], [5.285, 0.092, 17.637], [7.437, 9.897, 18.705], [4.051, 0.006, 15.236], [8.173, 6.289, 15.168], [9.043, 3.352, 15.367], [4.556, 2.417, 14.142], [7.9, 4.384, 14.113], [1.901, 9.482, 16.371]]}, "structure_after_r2SCAN": {"cell_angstrom": [10.5, 10.5, 29.0], "elements": "O O Si O O Si O Si Si O O O Si O O O O O O O O O O Si O O O O O Si Si O Si Si O O O O Si O O O O Si Si O Si Si Si O O Si Si O Si O O O Si O O O Si O Si O O Si O O O Si O O Hf O O O Hf O Hf O O O O O O Hf O O Hf O O O O O Hf O Hf O Hf O Hf O Hf Hf O Hf Hf Hf O Hf O O Hf O O Hf O Hf O Hf O O O O O O O O Hf Hf O Hf O O O O Hf O Hf O O O Zr O O O Zr O O Gd O O O Zr Gd Zr O O O O Zr Zr O O O", "tags": "10111001000001111011110001100110010111100010001010000010110100100001101012122121121112211211112112221122221222212121212211221221111211122221121211111111111111111111111", "positions_angstrom": [[6.822, 7.457, 11.156], [4.267, 9.809, 8.618], [2.43, 1.587, 11.597], [0.562, 6.284, 18.065], [0.85, 1.508, 11.981], [1.011, 0.326, 6.571], [6.202, 9.382, 6.698], [7.722, 10.595, 11.738], [4.406, 6.244, 7.04], [1.91, 1.123, 5.47], [3.037, 5.492, 7.431], [6.726, 3.792, 5.01], [10.164, 8.204, 6.458], [1.167, 6.559, 9.665], [8.922, 0.602, 12.654], [3.187, 0.672, 12.765], [8.496, 3.566, 11.334], [7.624, 4.59, 7.428], [2.604, 8.833, 10.216], [6.581, 9.725, 12.522], [3.161, 3.022, 11.837], [2.659, 0.936, 10.128], [8.337, 10.475, 7.689], [10.288, 6.881, 9.0], [7.386, 8.302, 8.737], [2.025, 4.1, 9.237], [8.443, 9.534, 10.735], [5.408, 3.419, 7.292], [9.9, 5.67, 7.994], [3.129, 7.667, 11.252], [3.556, 1.439, 14.19], [10.489, 1.35, 7.277], [3.357, 1.663, 5.996], [1.972, 5.319, 10.337], [8.288, 2.269, 6.357], [1.248, 4.971, 11.721], [0.616, 10.247, 14.04], [3.006, 4.666, 14.022], [7.964, 8.112, 10.196], [9.252, 4.658, 5.506], [2.946, 2.609, 7.278], [0.332, 9.541, 5.845], [4.48, 8.189, 12.099], [2.288, 4.052, 7.606], [7.985, 3.82, 6.038], [8.599, 2.178, 8.992], [7.74, 2.685, 10.268], [4.647, 9.438, 7.077], [2.781, 10.097, 9.199], [0.233, 6.815, 5.824], [1.908, 10.267, 7.796], [6.268, 4.406, 8.282], [8.918, 1.454, 7.595], [4.84, 5.424, 5.674], [4.006, 3.919, 12.971], [10.433, 8.205, 8.073], [3.375, 6.185, 10.604], [6.538, 3.727, 9.712], [7.622, 9.087, 7.352], [9.148, 7.018, 10.152], [4.16, 0.255, 6.224], [5.475, 5.844, 8.248], [10.403, 0.929, 13.182], [4.175, 7.852, 6.83], [10.364, 5.351, 6.462], [8.543, 8.26, 6.299], [1.026, 4.237, 6.605], [6.077, 8.17, 12.487], [8.767, 2.292, 19.153], [4.233, 2.712, 5.08], [7.06, 1.338, 10.933], [5.255, 3.833, 5.696], [8.087, 5.042, 19.574], [6.924, 1.164, 23.71], [7.066, 3.255, 19.76], [6.927, 4.663, 23.72], [1.672, 1.162, 23.711], [3.048, 5.73, 16.621], [2.968, 9.904, 23.342], [6.642, 7.218, 13.649], [6.501, 6.441, 19.644], [9.694, 2.912, 21.951], [2.214, 2.016, 14.916], [7.483, 2.27, 15.605], [5.823, 1.431, 20.13], [9.365, 8.164, 23.763], [6.972, 6.41, 21.758], [5.774, 3.21, 15.99], [0.206, 4.488, 20.05], [6.969, 9.914, 21.753], [0.344, 2.696, 18.895], [0.603, 4.469, 15.077], [0.331, 8.062, 20.187], [8.27, 7.466, 19.012], [6.973, 2.92, 21.756], [1.85, 4.006, 18.024], [2.294, 3.893, 16.012], [1.72, 6.408, 21.758], [2.971, 2.908, 23.344], [6.924, 8.165, 23.712], [9.831, 6.272, 19.622], [0.617, 1.036, 19.99], [8.22, 9.91, 23.337], [4.44, 9.906, 21.951], [0.306, 1.162, 22.237], [8.221, 2.91, 23.341], [3.323, 10.307, 18.965], [8.221, 6.41, 23.343], [2.969, 6.405, 23.346], [0.306, 8.161, 22.237], [4.114, 8.158, 23.768], [3.425, 0.652, 17.048], [4.119, 4.656, 23.77], [6.521, 2.938, 17.837], [5.555, 8.158, 22.24], [8.7, 5.138, 16.435], [4.443, 6.408, 21.958], [7.968, 1.424, 17.45], [1.672, 8.157, 23.713], [0.309, 4.661, 22.241], [3.954, 2.703, 16.64], [1.42, 9.688, 19.541], [9.365, 1.158, 23.762], [9.692, 9.912, 21.945], [5.698, 8.235, 20.1], [4.113, 1.152, 23.764], [1.723, 2.918, 21.757], [6.96, 7.676, 16.573], [0.073, 9.407, 17.957], [4.201, 8.044, 15.279], [2.674, 5.901, 18.533], [5.56, 4.66, 22.245], [2.42, 7.877, 18.392], [0.35, 0.664, 16.011], [10.142, 1.943, 14.422], [4.445, 2.91, 21.957], [1.719, 9.909, 21.754], [9.368, 4.659, 23.764], [5.554, 1.158, 22.238], [8.947, 10.51, 16.33], [8.471, 8.784, 17.489], [1.676, 4.66, 23.719], [1.551, 1.467, 17.528], [9.693, 6.411, 21.954], [1.024, 7.879, 16.788], [9.588, 6.45, 13.561], [5.649, 4.657, 20.169], [1.501, 7.32, 14.938], [5.047, 6.801, 16.386], [2.034, 7.561, 12.434], [5.797, 5.101, 15.672], [7.315, 5.218, 12.119], [9.561, 7.772, 16.094], [9.851, 2.384, 16.971], [4.797, 6.347, 18.407], [5.504, 10.183, 19.337], [2.713, 9.012, 14.106], [0.992, 5.939, 13.514], [5.244, 4.682, 12.366], [5.351, 0.389, 17.463], [7.508, 10.225, 18.514], [4.143, 0.278, 15.09], [8.186, 6.518, 15.12], [9.159, 3.608, 15.258], [4.649, 2.665, 13.97], [7.907, 4.578, 14.061], [1.973, 9.779, 16.215]]}, "run_times": ["melt and quench of 2 cells with the learned potential PET-MAD, 64 runs (167 atoms): 2,199 to 8,080 s each on 4 vCPUs (AMD EPYC, Intel Xeon).", "r²SCAN relaxation in VASP, 128 runs (167 atoms): 835 to 5,429 s each on 16 vCPUs (AMD EPYC, Intel Xeon).", "HSE06 single point in VASP, 4 runs (167 atoms): 1,705 to 3,071 s each on 16 vCPUs (AMD EPYC, Intel Xeon)."]}